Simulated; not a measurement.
{"formula": "ErOs2", "space_group": "P6_3/mmc", "property": "electric field gradients and quadrupole couplings", "method": {"name": "r²SCAN", "program": "our DFT code", "known_error": "These runs use's own PAW data, which differ from the ground state's."}, "notes": ["The gradients are for atoms at rest. Vzz is the tensor's principal value of largest size. A coupling is the size of eQVzz/h, for the isotope's tabulated quadrupole moment Q (Stone, IAEA, INDC(NDS)-0833, 2021). A site's number counts its element's sites in the structure's order.", "Spin–orbit coupling is left out, which can move the gradients at and beside Os. In our tests it moved some heavy elements' by next to nothing, and Bi's in Bi₂Se₃ by over half.", "In our tests on five metals of lanthanides with 4f in the core, each relaxed in both codes, our DFT code's and VASP's gradients at atoms other than the lanthanide and Pt differed by up to a quarter, and small ones and their asymmetries by more.", "Any hyperfine field from the 4f moments of Er is left out.", "The remaining notes are on the crystal's structure and ground state.", "Er is calculated as trivalent, with its 4f electrons held in the core, so their moment and levels are left out. Its PAW file is pslibrary's, regenerated with an added f projector that was set by agreement with VASP.", "The ground state's values with spin–orbit coupling are our DFT code's without it, plus the changes that VASP finds in r²SCAN, since our DFT code can't add it with our PAW files that hold 4f electrons in the core."], "values": {"sites": {"Er": {"Vzz_1e21_V_per_m2": null}, "Os1": {"Vzz_1e21_V_per_m2": -21.6, "asymmetry": 0.0, "Vzz_axis": "along c", "isotope": "189Os", "quadrupole_coupling_size_MHz": 450, "highest_NQR_line_MHz": 225}, "Os2": {"Vzz_1e21_V_per_m2": -14.5, "asymmetry": 0.28, "Vzz_axis": "at right angles to c", "isotope": "189Os", "quadrupole_coupling_size_MHz": 301, "highest_NQR_line_MHz": 153}}}, "structure": {"cell": {"a": 5.255, "c": 8.803}, "sites": [["Er", "4f", "1/3", "2/3", 0.0657], ["Os", "2a", 0, 0, 0], ["Os", "6h", 0.8281, 0.6562, 0.25]], "relaxed_in": "r²SCAN", "starting_structure": "a calculated one from the Materials Project"}, "ground_state": {"method": "r²SCAN", "program": "our DFT code", "energy_above_hull_meV_per_atom": 0, "magnetic_order_without_4f_moments": "none"}, "notes_on_the_results": {"notes": ["In 10²¹ V/m², Vzz comes out as −1.32 (asymmetry 0.00) at Er. That isn't given as a value, since the 4f electrons are frozen as a round shell, which leaves out their own gradient.", "At Os2, a coarser mesh of k-points changes the gradient by 6%.", "By Löwdin's projections in our DFT code, Os1's d orbitals hold 6.98 electrons, and dxy + dx²−y² − (dxz + dyz)/2 − dz² is +0.19, with z along the axis of Vzz; Os2's d orbitals hold 6.93 electrons, and dxy + dx²−y² − (dxz + dyz)/2 − dz² is +0.22, with z along the axis of Vzz. These counts move charge from anions to cations, so they compare only between sites with like neighbours, and to about 0.03 electron. A positive imbalance makes Vzz more positive, but uneven p orbitals, which aren't counted, often outweigh it.", "We haven't compared a gradient at Os1 and Os2 with measurement, so the known error doesn't cover it."]}, "run_times": {"this_property": ["Our DFT code, r²SCAN single point with electric field gradients (12 atoms, 1,152 k-points): 70 s on 4 vCPUs (Intel Xeon).", "Our DFT code, r²SCAN single point with electric field gradients on a coarser k-mesh as a check (12 atoms, 600 k-points): 66 s on 4 vCPUs (Intel Xeon).", "Our DFT code, r²SCAN single point (12 atoms, 600 k-points): 37 s on 4 vCPUs (AMD EPYC).", "Together these used 12 vCPU-minutes."]}}